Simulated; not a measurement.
{"formula": "Y5Cu2Ga", "space_group": "I4/mcm", "property": "magnetic ground state among collinear orders", "method": {"name": "r²SCAN", "program": "dft", "known_error": "On metals with no moment on V to Ni or in an f shell in our tests, it told rightly whether a magnet has a net moment or is an antiferromagnet in 4 of 7, gave moments to 7 of 18 that have no magnetic order, and made weak magnets' moments several times too large. Its competing phases and elements may have used any of our builds. Put on one zero, their energies agreed within 0.13 meV per atom in nine of ten, but about one magnetic run in fifty ended in another state."}, "notes": ["The moments are spins alone, and a site's is that within a sphere whose radius is about 0.4 of its atom's shortest bond.", "A label such as Y2 counts that element's sites, in the structure's order."], "caution": "Some of these results are doubtful; see the notes after them.", "values": {"magnetic_order": "ferromagnetic", "kind_of_order_is_decided_in_this_method": false, "net_moment_μB_per_formula_unit": 0.83, "magnetisation_T": 0.049, "site_moments_μB": {"Y2": 0.06, "Ga": 0.04}, "spin_polarisation_at_fermi_level_percent": -3, "list_of_orders": [{"order": "parallel spins", "energy_meV_per_magnetic_atom": 0}, {"order": "no moments", "energy_meV_per_magnetic_atom": 2.3}]}, "structure": {"cell": {"a": 7.735, "c": 13.08}, "sites": [["Y", "4c", 0, 0, 0], ["Y", "16l", 0.1614, 0.6614, 0.1444], ["Cu", "8h", 0.3758, 0.8758, 0], ["Ga", "4a", 0, 0, 0.25]], "relaxed_in": "r²SCAN", "starting_structure": "a calculated one from the Alexandria database"}, "ground_state": {"method": "r²SCAN", "program": "dft", "energy_above_hull_meV_per_atom": 40}, "notes_on_the_results": {"notes": ["By their coarse meshes of k-points, the list's energies can be several meV off.", "The polarisation is averaged over about 0.1 eV, and is negative since it favours the minority spin.", "The magnetic order is undecided, since the lowest states are too close to rank with confidence. One of them has no moments, and the values are for another. DFT often gives a metal weak moments that the real one lacks, so this one's may not be real.", "No state is clearly lower than this one, of those found from seven collinear starts. The list's distances and energies, per magnetic atom, are from rougher runs with fewer k-points, on the structure relaxed from parallel spins. With the full k-points, and relaxed only where that promised a gain, the best other state lies 2.6 meV per magnetic atom higher. Most of the moment lies outside the spheres of the atoms that count as magnetic, so these energies aren't couplings between those atoms' spins. One rougher run, whose opposed spins are slight within the atomic spheres, ended 1.5 meV per magnetic atom below parallel spins, and isn't counted among the other states. The atoms that count as magnetic here are 4/5 of the Y."]}}